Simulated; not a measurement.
{"formula": "Ca2CuTcO6", "space_group": "P2_1/c", "property": "Bader charges", "method": {"name": "r²SCAN+U (U = 3 eV on Cu), with Bader's analysis of the density", "program": "our DFT code", "known_error": "In our tests on over 100 crystals, our DFT code's and VASP's mean charges of an element differed by 0.01 e in the median, and by about 0.3 e at most, in perchlorates, where our DFT code's match a calculation with all the electrons."}, "notes": ["Sites are numbered by element in the order of the structure's list, and are given only where an element's atoms differ by 0.05 e or more.", "A Bader charge is not an oxidation state: in a salt it's usually smaller, and in an alloy it also counts how the atoms share the space.", "Our own script averages the atoms' charges, and gives any maximum of the density on a bond between two like atoms of a non-metal or metalloid to those atoms.", "The remaining notes are on the crystal's structure and ground state.", "r²SCAN+U can choose the wrong magnetic order, or give one to a crystal that really has none."], "caution": "The crystal's structure or ground state is in some doubt; see the notes after the results.", "structure": {"cell": {"a": 5.377, "b": 5.731, "c": 9.199, "beta": 126.11}, "sites": [["Ca", "4e", 0.2425, 0.0663, 0.7522], ["Cu", "2a", 0, 0, 0], ["Tc", "2d", 0.5, 0, 0.5], ["O", "4e", 0.171, 0.1727, 0.4546], ["O", "4e", 0.266, 0.7129, 0.4469], ["O", "4e", 0.3449, 0.0364, 0.25]], "relaxed_in": "r²SCAN+U (U = 3 eV on Cu)", "starting_structure": "a calculated one from the Alexandria database"}, "values": {"mean_charges_e": {"Ca": 1.61, "Cu": 1.21, "Tc": 2.52, "O": -1.16}, "charges_of_unlike_sites_e": {"O1": -1.12, "O2": -1.19, "O3": -1.18}, "mean_basin_volumes_Å3": {"Ca": 11.2, "Cu": 9.1, "Tc": 8.8, "O": 12.4}}, "ground_state": {"method": "r²SCAN+U", "program": "our DFT code", "energy_above_hull_meV_per_atom": 26, "magnetic_order": "ferrimagnetic"}, "notes_on_the_results": {"notes": ["The remaining notes are on the crystal's structure and ground state.", "The crystal has moments on Tc, which has no U, and in our tests on such compounds so narrow a gap in r²SCAN+U was typically a seventh of HSE06's."]}, "run_times": {"this_property": ["Our DFT code, r²SCAN+U single point with Bader charges (20 atoms, 192 k-points, spin-polarised): 56 s on 16 vCPUs (Intel Xeon)."]}}